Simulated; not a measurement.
{"formula": "Sc2Zr3NbN6", "space_group": "C2/m", "property": "orbital make-up of the electronic states", "method": {"name": "r²SCAN, with Löwdin's projections of the states", "program": "our DFT code", "known_error": "In our tests on 61 crystals, our DFT code and VASP agreed within 0.05 eV on a centre and 1 point on a share nine times in ten, but another choice of orbitals often changes a share by 10 to 60% of itself, and typically moves a centre by 0.1 eV, or by 0.3 for an early metal's d and 0.7 for a metal's p."}, "notes": ["Our DFT code projects the states on free atoms' orbitals, made orthogonal by Löwdin's method, and our own script averages over energy, so counts and shares are approximate.", "A shell's centre is the mean energy of the middle 80% of its filled states, over all its element's atoms, and its marks are the means around their 10% and 90% points. Its count includes its share of the bonds, so a formally empty shell has one too.", "What a shell has below the lowest energy that is counted, as in the 2s bands of N, O and F, is left out, so its count can be short.", "Energies are from the Fermi level, and states are counted down to −12 eV. A shell may have gaps between its marks, so its centre is a mean and needn't be a level. Weight in a distant band can pull a mark far out, and the centre too.", "Densities of states are of both spins, and are converged to about 5%, except beside narrow peaks and in dips. Those at the Fermi level are averaged over about 0.1 eV, so beside a steep edge they take in its tail.", "The rest of the states lies in shells that aren't named, such as most elements' outer s, or in no orbital, as between the atoms. Most metals' empty p shells aren't projected on, so their neighbours' counts and shares take in part of that weight.", "The d shell of Sc is wide enough to take in part of the neighbours' states, so its weight in the filled states and at the Fermi level can be too high."], "values": {"filled_shells": {"Sc 3d": {"electrons_per_atom": 1.5, "centre_eV": -4.26, "lower_mark_eV": -6.3, "upper_mark_eV": -0.9}, "Zr 4d": {"electrons_per_atom": 2.4, "centre_eV": -4.46, "lower_mark_eV": -6.6, "upper_mark_eV": -0.7}, "Nb 4d": {"electrons_per_atom": 3.6, "centre_eV": -3.52, "lower_mark_eV": -6.4, "upper_mark_eV": -0.3}, "N 2p": {"electrons_per_atom": 4.2, "centre_eV": -5.02, "lower_mark_eV": -6.5, "upper_mark_eV": -3.4}}, "states_at_the_fermi_level_per_eV_per_atom": 0.25, "mean_states_per_eV_per_atom_in_ranges_from_the_fermi_level": {"−1.5 to 0 eV": 0.22, "−0.3 to 0 eV": 0.27, "0 to 0.3 eV": 0.25, "0 to 1.5 eV": 0.35}, "shares_at_the_fermi_level_percent": {"Nb 4d": 37, "Zr 4d": 28, "N 2p": 19, "Sc 3d": 12, "the rest": 3}, "states_at_the_fermi_level_per_eV_per_atom_of_its_element": {"Sc 3d": 0.19, "Zr 4d": 0.29, "Nb 4d": 1.14, "N 2p": 0.096}}, "structure": {"cell": {"a": 5.55, "b": 9.614, "c": 5.516, "beta": 109.63}, "sites": [["Sc", "4g", 0, 0.1666, 0], ["Zr", "2c", 0, 0, 0.5], ["Zr", "4h", 0, 0.3323, 0.5], ["Nb", "2b", 0, 0.5, 0], ["N", "4i", 0.2457, 0, 0.2519], ["N", "8j", 0.2506, 0.3315, 0.2455]], "relaxed_in": "r²SCAN", "starting_structure": "a calculated one from the Alexandria database"}, "ground_state": {"method": "r²SCAN", "program": "our DFT code", "energy_above_hull_meV_per_atom": 54, "magnetic_order": "none"}, "notes_on_the_results": {"notes": ["Within 1.5 eV of the Fermi level the density of states, per eV and atom and averaged over about 0.1 eV, is highest (0.47) at the upper end of that range. Within 1.5 eV of the Fermi level it is lowest (0.13) at the lower end of that range."]}, "run_times": {"this_property": ["Our DFT code, r²SCAN single point with density of states (12 atoms, 448 k-points, 2,548-point k-mesh for the density of states): 39 s on 16 vCPUs (AMD EPYC)."]}}